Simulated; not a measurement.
{"formula": "Sc4RhGe8", "space_group": "Pmm2", "property": "optical response and colour of a metal", "method": {"name": "r²SCAN", "program": "dft", "known_error": "In our tests on 21 metals, its reflectance near 633 nm missed the measured one by 4 percentage points in the median, but by 19 to 28 in copper, TiN and AuAl₂, and in an earlier test by 38 in VN."}, "notes": ["The spectrum is that of independent particles, without local fields or spin–orbit coupling. The free electrons' damping isn't calculated, but taken as 0.1 eV. The transitions between bands are smeared by 0.1 eV, and their lifetimes, which would smooth peaks and dips, are left out.", "A reflectance is a flat surface's at normal incidence, and the colour is that of its mirror reflection in daylight. They and ε are means over polarisations. The film is free-standing and has that mean ε, and the sunlight is AM1.5G. The sphere is far smaller than the wavelength, and a value for a range is a mean over photon energy.", "The lowest plasmon is taken as the first energy at which ε₁ rises through zero with an ε₂ under 2, or under 5 if that zero is sharp. The strongest peak of energy loss can lie far higher. Over 8 eV ε₁ often grazes zero, so the plasmon can be many eV wide, and another zero could have counted. Its energy hasn't been tested against measurement."], "values": {"unscreened_plasma_energy_of_free_electrons_eV": 3.82, "least_unscreened_plasma_energy_over_polarisations_eV": 2.15, "polarisation_of_plasmon_and_onset": "along a", "lowest_plasmon_eV": 16.57, "interband_onset_eV": null, "reflectance_percent": {"450 nm": 53, "550 nm": 54, "633 nm": 53, "650 nm": 53}, "permittivity_at_633_nm": {"ε1": 1.2, "ε2": 21}, "interband_ε2": {"0.5 eV": 97, "0.75 eV": 67, "1 eV": 41, "1.25 eV": 26, "1.5 eV": 22, "2 eV": 21, "3 eV": 16, "5 eV": 9.1}, "colour_CIELAB": {"L*": 78, "a*": 0, "b*": 1, "C*": 1}, "sunlight_absorbed_by_an_opaque_piece_percent": 39, "daylight_through_a_10_nm_film_percent": 22, "width_of_hyperbolic_range_eV": 0.0, "absorption_of_a_small_sphere_in_water_um2_per_um3": {"400 to 700 nm": 14, "700 to 1350 nm": 5.5}, "mean_interband_ε2_from_800_to_2500_nm": 47}, "structure": {"cell": {"a": 3.852, "b": 3.928, "c": 15.657}, "sites": [["Sc", "1a", 0, 0, 0], ["Sc", "1b", 0, 0.5, 0.482], ["Sc", "1c", 0.5, 0, 0.2011], ["Sc", "1d", 0.5, 0.5, 0.6911], ["Rh", "1a", 0, 0, 0.777], ["Ge", "1a", 0, 0, 0.3426], ["Ge", "1a", 0, 0, 0.6259], ["Ge", "1b", 0, 0.5, 0.1581], ["Ge", "1b", 0, 0.5, 0.8681], ["Ge", "1c", 0.5, 0, 0.522], ["Ge", "1c", 0.5, 0, 0.8707], ["Ge", "1d", 0.5, 0.5, 0.0512], ["Ge", "1d", 0.5, 0.5, 0.3389]], "relaxed_in": "r²SCAN", "starting_structure": "a guess, made by putting other elements into a known structure and scaling its cell"}, "ground_state": {"method": "r²SCAN", "program": "dft", "energy_above_hull_meV_per_atom": 85, "magnetic_order": "none"}, "notes_on_the_results": {"notes": ["The free electrons' plasma energy is 3.82 eV (4.8 along a, 4.0 along b and 2.1 along c). The plasmon is given for light polarised along a, where the crystal conducts best. That polarisation's ε₁ first rises through zero at 3.15 eV, but with an ε₂ of 16 that is too damped to count as a plasmon. The lowest zero that is sharp, or has little loss, is the plasmon at 16.57 eV.", "For light polarised along a, the ε₂ of the transitions between bands is already over 1 at 0.3 eV, the lowest energy that is looked at, so no onset is given. A clear window, in which it stays under 1 just above the plasmon, is looked for only where the plasmon lies under 5 eV.", "At 633 nm, by axis, ε is −0.78 + 21i along a, 2.8 + 23i along b and 1.5 + 19i along c. Depending on the polarisation, it reflects 55% along a, 54% along b and 52% along c, a contrast of 3 points.", "The absorption of a small sphere of it in water has no strong, clear peak between 0.5 and 5 eV, but rises to 59 μm² per μm³ by 5 eV. The sphere's plasmon needs ε₁ near −3.5 and a small ε₂.", "From 1.63 eV to 2.74 eV, ε₁ is negative for one polarisation and positive for another, and that is the widest of several such stretches. But to count as hyperbolic it has to be larger in size than ε₂ in both, and no such range is 0.05 eV wide. Within that stretch it comes nearest at 2.45 eV, where ε is −0.61 + 19i along a, −2.1 + 19i along b and 2.1 + 19i along c."]}, "run_times": {"this_property": ["r²SCAN single point with independent-particle optics (13 atoms, 256 k-points, 128-point k-mesh for the optics, 184 bands, k·p interpolation between the k-points): 4.0 min on 4 vCPUs (Intel Xeon)."]}}